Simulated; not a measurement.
{"property": "adsorption energy", "adsorbate": "CF3COOH", "adsorbate_name": "trifluoroacetic acid", "adsorbate_formula": "C2HF3O2", "surface": "bare Rh(111)", "series": ["Adsorption of the carboxylic acids, RCOOH, on bare Rh(111), changing the group R", "Adsorption of CF3COOH on the close-packed faces of bare metals, changing the metal"], "definition": "The energy of the slab with one adsorbate, less those of the relaxed clean slab and the free adsorbate, so that a negative one means binding. It has no zero-point, thermal or spin–orbit term.", "method": "Plane-wave PAW DFT, with a dipole correction and Gaussian smearing of 0.2 eV, extrapolated to none. r²SCAN+rVV10 relaxed the slabs at a cutoff of 570 eV with a shifted 2×2 mesh, and their energies are single points with a Γ-centred 3×3 mesh. rev-vdW-DF2 and vdW-DF2 each relaxed the lowest structure and its references again, with no search of its own (so a looser form may be lower in it) and with the slab scaled to its own lattice, at 510 eV (570 for vdW-DF2). The free adsorbate is in a box, at Γ with 0.01 eV of smearing. The DFT code's cutoffs are the middle of a smooth edge, and its single points have its search for lower electronic states. The slab's runs have no spin, though r²SCAN+rVV10 would lower the clean one's free energy at this smearing by 0.10 eV by making it magnetic, which is probably an artefact.", "slab": "The slab was cut from the bulk crystal, with 4 atomic layers. The lowest 2 are held at the bulk's places. Its cell has 64 Rh, and one adsorbate on one side, which is 1.01 per nm².", "search": "The learned potential PET-MAD with D3 and another learned potential proposed poses from 240 starts and 48 further moves. DFT took a few steps in 10 trials, and went on to relax 3. The search was for the whole molecule, and didn't look for its reactions, whose products may lie much lower. Starts were put in contact, so a barrier may lie between the gas and a structure here.", "known_errors": "Against 16 measured energies of NH₃ and small organic molecules on Cu, Ag, Au and Pt, r²SCAN+rVV10 failed our check. It missed them by 0.22 eV on average (31% of their mean), always binding too strongly, and changes between like cases by 0.22 eV (42%). The other methods' errors in the energies were 11% in rev-vdW-DF2, 34% in vdW-DF2 and 55% in RPBE (4 cases). None of those adsorbates had F. Against the RPA on its own structures, on Cu, Ru, Mo and TiN, r²SCAN+rVV10 bound molecules more strongly by 0.42 eV on average (44%, in 38 cases), and atoms and radicals by 0.45 eV (12%, in 17). rev-vdW-DF2 did so by 21% and 13%. In 70 random cases, two searches that were at least as thorough as this one differed by over 0.05 eV in five (by up to 1.2 eV, or about 50%), and in a sixth only one of them found a minimum with the molecule whole. So a lower structure is missed in a few per cent or more. In 25 cases, 1.3 to 2 times the area moved the energy by 0.02 eV on average (1%), and 0.19 at most. On ten metallic faces two more held layers moved CO's and O's energies by 0.06 eV on average (2%), and by 0.13 at most.", "adsorption_energy_eV": {"r²SCAN+rVV10": -1.11, "rev-vdW-DF2": -0.75, "vdW-DF2": -0.25}, "agreement": "The 3 functionals agree on the sign. They span 0.86 eV, or 77% of r²SCAN+rVV10's value.", "log10_of_the_desorption_rate_per_s": {"about": "Only an estimate, which takes the binding energy for the barrier. Its prefactor of 1e16 per second is assumed, and could be off by two or three powers of ten. Each 0.1 eV of error in the energy is about another, and r²SCAN+rVV10 mostly binds too strongly, so the true rate is probably higher, and may lie outside the range. A reaction may come first.", "150 °C": {"r²SCAN+rVV10": 3, "range_over_the_functionals": [3, 13]}, "300 °C": {"r²SCAN+rVV10": 6, "range_over_the_functionals": [6, 14]}}, "in_r²SCAN+rVV10": {"geometry": {"about": "A bond here is a distance within 0.4 Å of the sum of two covalent radii, or 0.3 Å with H.", "binding": "1 of its C is bonded to 1 Rh of the surface; 2 of its O are each bonded to 1 Rh of the surface.", "bonds_to_the_surface": {"adsorbate C (which had bonds to 1 C and 2 O) to surface Rh": {"ang": [2.06], "bond_index_ICOBI": [0.59]}, "adsorbate O (which had bonds to 1 C) to surface Rh": {"ang": [2.05], "bond_index_ICOBI": [0.38]}, "adsorbate O (which had bonds to 1 C and 1 H) to surface Rh": {"ang": [2.19], "bond_index_ICOBI": [0.23]}}, "height_of_its_lowest_C_over_the_outermost_Rh_ang": 1.95, "its_most_changed_bonds_free_and_adsorbed_ang": {"C–O": [[1.335, 1.484], [1.194, 1.323]], "C–F": [[1.326, 1.34], [1.34, 1.345], [1.34, 1.34]], "C–C": [[1.545, 1.538]]}, "largest_move_in_the_slab_but_for_H_ang": {"Rh": 0.09}, "shortest_distance_to_its_periodic_images_ang": 6.76}, "parts_of_the_energy_eV": {"straining_the_slab": 0.1, "straining_the_adsorbate": 2.48, "joining_the_two_in_those_shapes": -3.69}, "rVV10's_term_within_the_whole_eV": -0.48, "bader_charges_e": {"net_on_the_adsorbate's_atoms": -0.64, "at_its_closest_bonds_before_and_after": {"adsorbate C (which had bonds to 1 C and 2 O)": [1.75, 1.02], "adsorbate O (which had bonds to 1 C)": [-1.18, -1.08], "adsorbate O (which had bonds to 1 C and 1 H)": [-1.14, -1.05], "surface Rh": [-0.06, 0.05]}}, "dipole_of_the_free_adsorbate_debye": 2.21, "work_function_clean_and_covered_eV": [5.23, 5.36], "d_band_centre_of_the_clean_site_from_the_fermi_level_eV": {"Rh": -1.91}, "other_relaxed_structures": [{"binding": "1 of its C is bonded to 1 Rh of the surface; 2 of its O are each bonded to 1 Rh of the surface.", "closest_bonds": ["adsorbate C (which had bonds to 1 C and 2 O) to surface Rh, 2.08 Å", "adsorbate O (which had bonds to 1 C) to surface Rh, 2.04 Å"], "energy_from_the_same_zero_eV": -1.06}, {"binding": "1 of its O is bonded to 1 Rh of the surface.", "closest_bonds": ["adsorbate O (which had bonds to 1 C) to surface Rh, 2.14 Å"], "energy_from_the_same_zero_eV": -0.91}], "structure": {"about": "In Å, from the slab's nearest atom, with z along the outward normal.", "cell_ang": [[10.714, 0.0, 0.0], [-5.357, 9.279, 0.0], [0.0, 0.0, 27.0]], "adsorbate": ["O -2.46 0.62 2.06", "C -1.24 1.46 1.90", "O -0.15 0.71 1.92", "C -1.27 2.48 3.04", "F -2.38 3.23 3.02", "F -1.23 1.85 4.23", "F -0.21 3.30 2.98", "H -2.18 -0.15 2.58"], "nearest_atoms_of_the_slab": ["Rh 0.00 0.00 0.00", "Rh -1.39 2.32 0.03", "Rh -2.76 0.00 -0.01", "Rh 1.32 2.34 -0.06", "Rh -4.09 2.35 -0.07", "Rh -0.05 4.64 -0.06", "Rh -2.72 4.64 -0.06", "Rh 2.66 0.00 -0.07", "Rh -1.38 -2.33 -0.07", "Rh -5.42 0.00 -0.07"]}}, "as_the_other_functionals_relaxed_it": {"rev-vdW-DF2": {"lattice_longer_by_percent": 0.6, "bond_from_its_C_to_Rh_ang": 2.09}, "vdW-DF2": {"lattice_longer_by_percent": 4.3, "bond_from_its_C_to_Rh_ang": 2.15}}, "orbital_levels_from_the_vacuum_eV": {"about": "An empty level within 1.2 eV of the vacuum is left out.", "r²SCAN+rVV10": {"free_adsorbate": {"highest_filled": -7.88, "lowest_empty": -2.14}}}, "runs_below": "They are those on the slab with its adsorbate, and any that ran out of memory. The references' had like inputs, and are left out with their warnings. The first steps were stopped after six on purpose, which the DFT code can call a failure.", "run_times": ["relaxations with a learned potential, and not DFT (72 atoms): 34 s on one shared H100.", "search for poses with the learned potential PET-MAD-S 1.6.0 and D3 (72 atoms): 1,004 s on 16 vCPUs (AMD EPYC).", "r²SCAN+rVV10 first steps from several poses in the DFT code, 3 runs (72 atoms): 348 to 1,474 s each on 8 vCPUs (AMD EPYC, Intel Xeon).", "r²SCAN+rVV10 relaxation, 2 runs (72 atoms): 209 to 236 s each on 8 vCPUs (AMD EPYC).", "r²SCAN+rVV10 single point, 3 runs (72 atoms): 368 to 1,225 s each on 8 vCPUs (AMD EPYC, Intel Xeon).", "rev-vdW-DF2 relaxation (72 atoms): 133 s on 8 vCPUs (AMD EPYC).", "rev-vdW-DF2 single point (72 atoms): 90 s on 8 vCPUs (AMD EPYC).", "vdW-DF2 relaxation (72 atoms): 174 s on 8 vCPUs (AMD EPYC).", "vdW-DF2 single point (72 atoms): 110 s on 8 vCPUs (AMD EPYC)."]}